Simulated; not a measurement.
{"formula": "AmI3", "space_group": "R-3", "property": "a calculation that gave no result", "of": {"calculation": "harmonic phonons", "settings": {"functional": "r2SCAN", "listed": true}}, "method": {"name": "harmonic phonons, for the crystal as relaxed in r²SCAN+rVV10", "program": "dft"}, "notes": ["The remaining notes are on the crystal's structure and ground state.", "Nearly all the compounds of Am from which the hull is built are copies of like elements' compounds, so a missing competing phase is likelier than usual.", "A partly filled 5f shell has several states in r²SCAN, and a calculation can end in one that is up to 0.1 eV per atom above the lowest, with another gap and another ranking of the magnetic orders. In our tests against measurement, r²SCAN bound trivalent americium too weakly, by about 0.8 eV for each Am atom, and tetravalent by 0.4. So it can make americium divalent where it really isn't.", "The ground state's moments on americium are the spins alone, without the orbital moments that spin–orbit coupling brings. In trivalent americium, the usual kind, the orbital moment cancels the spin, so americium may really have no moment.", "r²SCAN+rVV10 can give a metal moments that are too large, or that the real one lacks, and can choose the wrong order."], "caution": "The crystal's structure or ground state is in some doubt; see the notes after the results.", "structure": {"cell": {"a": 7.569, "c": 21.19}, "sites": [["Am", "6c", 0, 0, 0.166], ["I", "18f", 0.0017, 0.3467, 0.413]], "relaxed_in": "r²SCAN+rVV10", "starting_structure": "a guess, made by putting other elements into another crystal's structure, with its cell estimated from like compounds, by learned potentials and a fit to DFT's volumes"}, "ground_state": {"method": "r²SCAN+rVV10", "program": "dft", "energy_above_hull_meV_per_atom": 25, "magnetic_order": "ferromagnetic"}, "notes_on_the_results": {"notes": ["It was stopped before it finished.", "The remaining notes are on the crystal's structure and ground state.", "The crystal lies 25 meV per atom above another structure of this formula, one built by analogy with a form of PuI₃, in space group Cmcm.", "r²SCAN puts the filled 5f levels of americium too high and the empty ones too low, which can close a gap, and then makes its magnetic order unreliable. Such salts are usually insulators, so the real crystal may well have a gap.", "Spin–orbit coupling takes the ground state's density of states at the Fermi level from 0.61 to 1.22 per eV per atom. So large a change may come from a sharp peak, and is then unreliable."]}, "run_times": {"this_calculation": ["r²SCAN+rVV10 single point (8 atoms, 288 k-points, spin-polarised): 10 min on 16 vCPUs (Intel Xeon).", "r²SCAN+rVV10 single point, 11 runs (spin-polarised): from 8.3 min (8 atoms, 288 k-points) to 57 min (16 atoms, 144 k-points) on 32 vCPUs, summing to 2.9 h.", "r²SCAN+rVV10 single point, with its SCF unconverged, 53 runs (spin-polarised): from 22 min (8 atoms, 288 k-points) to 2.7 h (16 atoms, 144 k-points) on 16 vCPUs, summing to 70 h.", "Together these used 1220 vCPU-hours."]}}